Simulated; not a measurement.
{"formula": "Hf4Zr3Ti", "space_group": "Pmm2", "property": "plasma frequency and Fermi velocity", "method": {"name": "r²SCAN", "program": "The DFT code and BoltzTraP2 26.3.1", "known_error": "In our tests on 28 metals, its plasma frequencies missed the measured ones by 13% in the median and were mostly too high, most of all in the magnets Fe and FeSn, at 1.7 and 2.6 times the measured."}, "notes": ["BoltzTraP2 interpolated the bands from 1350 irreducible k-points. The sums over the Fermi surface are at 300 K, without spin–orbit coupling. The plasma frequency is Drude's, unscreened. All electrons are taken to have one mean free path λ, which isn't calculated. Correlations that make electrons heavier are left out."], "values": {"plasma_frequency_eV": 2.85, "rms_fermi_velocity_1e5_m_per_s": 2.6, "resistivity_times_mean_free_path_1e-16_ohm_m2": 17.4, "lowest_plasma_frequency_eV": 2.7, "highest_plasma_frequency_eV": 3.05, "resistivity_times_mean_free_path_along_best_axis_1e-16_ohm_m2": 16.3, "resistivity_times_mean_free_path_along_worst_axis_1e-16_ohm_m2": 18.7}, "structure": {"cell": {"a": 3.094, "b": 4.855, "c": 11.67}, "sites": [["Hf", "1a", 0, 0, 0], ["Hf", "1b", 0, 0.5, 0.3549], ["Hf", "1c", 0.5, 0, 0.4922], ["Hf", "1d", 0.5, 0.5, 0.8674], ["Zr", "1a", 0, 0, 0.7443], ["Zr", "1b", 0, 0.5, 0.6126], ["Zr", "1c", 0.5, 0, 0.2371], ["Ti", "1d", 0.5, 0.5, 0.114]], "relaxed_in": "r²SCAN", "starting_structure": "a calculated one from the Alexandria database"}, "ground_state": {"method": "r²SCAN", "program": "dft", "energy_above_hull_meV_per_atom": 50, "magnetic_order": "none"}, "notes_on_the_results": {"notes": ["The plasma frequency is 3.05 eV along a, 2.79 along b and 2.70 along c, with a root mean square of 2.85. On their own k-mesh, these sums have 1.01 states per eV and atom at the Fermi level.", "The resistivity times λ is 16.3 × 10⁻¹⁶ Ω m² along a, 17.2 along b and 18.7 along c, with a harmonic mean of 17.4."]}, "run_times": {"this_property": ["r²SCAN single point with band energies (8 atoms, 264 k-points, bands at 88 k-points): 33 s on 4 vCPUs (AMD EPYC).", "r²SCAN single point with band energies, 6 runs (8 atoms, 264 k-points): from 22 s (bands at 224 k-points) to 51 s (bands at 1,350 k-points) on 16 vCPUs (AMD EPYC), summing to 3.0 min.", "BoltzTraP2, band interpolation and Boltzmann transport, 4 runs (8 atoms): from 4 s (10 bands, 88 irreducible k-points) to 11 s (10 bands, 1,350 irreducible k-points) on 4 vCPUs (AMD EPYC), summing to 23 s.", "Together these used 52 vCPU-minutes."]}}